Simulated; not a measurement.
{"formula": "KBaAu2H6", "space_group": "C2/c", "property": "optical response and colour of a metal", "method": {"name": "r²SCAN", "program": "dft", "known_error": "In our tests on 21 metals, its reflectance near 633 nm missed the measured one by 4 percentage points in the median, but by 19 to 28 in copper, TiN and AuAl₂, and in an earlier test by 38 in VN."}, "notes": ["The spectrum is that of independent particles, without local fields or spin–orbit coupling. The free electrons' damping isn't calculated, but taken as 0.1 eV. The transitions between bands are smeared by 0.1 eV, and their lifetimes, which would smooth peaks and dips, are left out.", "A reflectance is a flat surface's at normal incidence, and the colour is that of its mirror reflection in daylight. They and ε are means over polarisations. The film is free-standing and has that mean ε, and the sunlight is AM1.5G. The sphere is far smaller than the wavelength, and a value for a range is a mean over photon energy. The dip is the lowest clear local minimum from 390 to 750 nm, and its place is only rough.", "r²SCAN puts the filled d bands of Au too high, so any transitions from them begin too low, in a true metal by some tenths of an eV.", "The lowest plasmon is taken as the first energy at which ε₁ rises through zero with an ε₂ under 2, or under 5 if that zero is sharp."], "values": {"unscreened_plasma_energy_of_free_electrons_eV": 2.34, "least_unscreened_plasma_energy_over_polarisations_eV": 1.36, "polarisation_of_plasmon_and_onset": "in the direction in which the crystal conducts best", "lowest_plasmon_eV": null, "interband_onset_eV": null, "reflectance_percent": {"450 nm": 21, "550 nm": 14, "633 nm": 12, "650 nm": 12}, "permittivity_at_633_nm": {"ε1": 2.6, "ε2": 1.8}, "dip_in_reflectance": {"wavelength_nm": 640, "reflectance_percent": 12}, "interband_ε2": {"0.5 eV": 22, "0.75 eV": 10, "1 eV": 6.7, "1.25 eV": 4.2, "1.5 eV": 3.1, "2 eV": 1.8, "3 eV": 5.7, "5 eV": 3.7}, "colour_CIELAB": {"L*": 44, "a*": 2, "b*": -15, "C*": 15}, "sunlight_absorbed_by_an_opaque_piece_percent": 69, "daylight_through_a_10_nm_film_percent": 79, "width_of_hyperbolic_range_eV": 0.0, "absorption_of_a_small_sphere_in_water_um2_per_um3": {"400 to 700 nm": 10, "700 to 1350 nm": 20}, "mean_interband_ε2_from_800_to_2500_nm": 7.8}, "structure": {"cell": {"a": 8.691, "b": 11.548, "c": 6.405, "beta": 105.42}, "sites": [["K", "4e", 0, 0.0944, 0.25], ["Ba", "4e", 0, 0.6337, 0.25], ["Au", "8f", 0.1824, 0.3548, 0.3168], ["H", "8f", 0.0435, 0.1307, 0.7392], ["H", "8f", 0.1887, 0.2505, 0.144], ["H", "8f", 0.1978, 0.4613, 0.4951]], "relaxed_in": "r²SCAN", "starting_structure": "a calculated one from the Alexandria database"}, "ground_state": {"method": "r²SCAN", "program": "dft", "energy_above_hull_meV_per_atom": 46, "magnetic_order": "none"}, "notes_on_the_results": {"notes": ["The free electrons' plasma energy is 2.34 eV (3.1 along a, 2.2 perpendicular to the ab plane and 1.4 along b). The plasmon is given for light polarised in the direction in which the crystal conducts best. That polarisation's ε₁ first rises through zero at 1.85 eV, but with an ε₂ of 2.5 that is too damped to count as a plasmon. With such a loss a zero counts only if its width is under a fifth of its energy, and this one's width is 0.39 eV. That polarisation has no plasmon up to 20 eV.", "Up to 8 eV, the mean ε₂ of the transitions between bands has a local peak of 5.5 at 3.1 eV. For light polarised in the direction in which the crystal conducts best, the ε₂ of the transitions between bands is already over 1 at 0.3 eV, the lowest energy that is looked at, so no onset is given.", "At 633 nm, depending on the polarisation, the reflectance runs from 6 to 15%, a contrast of 9 points.", "Between 0.5 and 5 eV, a small sphere of it in water absorbs with its most prominent peak at 1.37 eV, where its cross-section for each volume is 30 μm² per μm³ and ε is −2.6 + 2.0i for the polarisation that absorbs most. By 5 eV that cross-section has risen further, to 52. The sphere's plasmon needs ε₁ near −3.5 and a small ε₂.", "From 0.92 eV to 1.85 eV, ε₁ is negative for one polarisation and positive for another, and that is the widest of several such stretches. But to count as hyperbolic it has to be larger in size than ε₂ in both, and no such range is 0.05 eV wide. Within that stretch it comes nearest at 1.29 eV, where ε is −3.1 + 3.1i at 22° from c and 2.7 + 2.6i along b."]}, "run_times": {"this_property": ["r²SCAN single point with independent-particle optics (20 atoms, 200 k-points, 100-point k-mesh for the optics, 168 bands, k·p interpolation between the k-points): 78 s on 16 vCPUs (Intel Xeon)."]}}